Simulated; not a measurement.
{"formula": "Sr2ZnGa3", "space_group": "Fmmm", "property": "relaxed structure and formation energy", "method": {"name": "r²SCAN", "program": "dft", "known_error": "On alloys and other crystals with few anions or none in our tests, it missed measured formation enthalpies by 0.05 eV per atom and volumes by 1.5% on average. Its competing phases and elements may have used any of our builds. Put on one zero, their energies agreed within 0.13 meV per atom in nine of ten, but about one magnetic run in fifty ended in another state."}, "notes": ["A learned potential took the relaxation's first steps, and DFT finished it. No distortion of lower symmetry was looked for, except any that an order of spins or orbitals brings, so the crystal may be unstable against one.", "The hull is built from a list of measured and predicted phases of these elements, in the same method. Most of those were relaxed by a learned potential and then loosely by DFT, which in a few left the potential's cell as it was.", "The states at the Fermi level are averaged over about 0.1 eV.", "A label such as Sr1 counts that element's sites, in the structure's order.", "The formation energy is relative to fcc Sr (ferromagnetic in r²SCAN, unlike the real metal; the moments lower that metal by about 8 meV per Sr atom), hcp Zn and α-Ga."], "values": {"formation_energy_eV_per_atom": -0.497, "energy_above_hull_meV_per_atom": 17, "cohesive_energy_eV_per_atom": 2.76, "band_gap_eV": 0.0, "states_at_fermi_level_per_eV_per_atom": 0.62, "unenhanced_sommerfeld_coefficient_mJ_per_K2_per_mol_of_atoms": 1.46, "density_g_per_cm3": 4.86, "volume_Å3_per_atom": 25.61, "magnetic_order": "none", "dimensions_of_bonding": 3, "is_polar": false, "nearest_neighbours_Å": {"Ga–Ga": 2.49, "Zn–Ga": 2.51, "Sr–Zn": 3.42}, "neighbours": {"Sr1": "4 Zn at 3.44 Å and 8 Ga at 3.44 Å", "Sr2": "2 Zn at 3.42 Å and 10 Ga (4 at 3.42, 4 at 3.44 and 2 at 3.45 Å)", "Zn": "3 Ga (1 at 2.51 and 2 at 2.53 Å) and 6 Sr (2 at 3.42 and 4 at 3.44 Å)", "Ga1": "2 Ga at 2.51 Å, 1 Zn at 2.51 Å and 6 Sr (4 at 3.44 and 2 at 3.45 Å)", "Ga2": "2 Ga at 2.49 and 2.51 Å, 1 Zn at 2.53 Å and 6 Sr (2 at 3.42 and 4 at 3.44 Å)"}, "lowest_mixture_of_other_formulas": [{"formula": "SrGa2", "space_group": "P6/mmm", "share_of_atoms": 0.5, "formation_energy_eV_per_atom": -0.602, "structure_is_from": "the Materials Project"}, {"formula": "SrZnGa", "space_group": "Imm2", "share_of_atoms": 0.5, "formation_energy_eV_per_atom": -0.426, "structure_is_from": "OQMD"}], "energy_above_that_mixture_meV_per_atom": 17}, "structure": {"cell": {"a": 8.707, "b": 9.377, "c": 15.058}, "sites": [["Sr", "8f", 0.25, 0.25, 0.25], ["Sr", "8h", 0, 0.2476, 0], ["Zn", "8i", 0, 0, 0.1669], ["Ga", "8i", 0, 0, 0.3336], ["Ga", "16n", 0.2489, 0, 0.4172]], "relaxed_in": "r²SCAN", "before_relaxation": {"source": "a calculated one, made by putting other elements into a structure from the Materials Project or the Crystallography Open Database and relaxing it with the learned potential PET-OMat", "space_group": "Fmmm", "cell": {"a": 8.801, "b": 9.445, "c": 15.214}, "sites": [["Sr", "8f", 0.25, 0.25, 0.25], ["Sr", "8h", 0, 0.2478, 0], ["Zn", "8i", 0, 0, 0.1666], ["Ga", "8i", 0, 0, 0.3334], ["Ga", "16n", 0.2494, 0, 0.4168]]}}, "notes_on_the_results": {"notes": ["Another structure of this formula, one built by analogy with a form of Ca₂ZnGa₃, in space group Cm, lies 1 meV per atom below the crystal, which counts as a tie, and its volume is about 8% smaller.", "No moments survive from a start with parallel spins."]}, "run_times": {"relaxation_and_ground_state": ["The learned potential PET-MAD, first guess at the structure, which DFT may not use (12 atoms): 17 s on 4 vCPUs (AMD EPYC).", "r²SCAN single point, 4 runs (12 atoms): from 15 s (32 k-points, spin-polarised) to 41 s (288 k-points) on 4 vCPUs (Intel Xeon), summing to 1.7 min.", "r²SCAN relaxation (12 atoms, 147 k-points, 8 steps): 51 s on 4 vCPUs (Intel Xeon).", "r²SCAN relaxation (12 atoms, 288 k-points, 5 steps): 4 s on one H100 GPU.", "r²SCAN single point with band energies (12 atoms, 144 k-points, bands at 137 k-points): 13 s on 16 vCPUs (AMD EPYC).", "Together these used 15 vCPU-minutes and 4 s of an H100."]}}